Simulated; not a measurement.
{"formula": "SnP", "space_group": "Fm-3m", "property": "surface energy and work function", "of": {"face": "(1 0 0)", "termination": "SnP, with SnP at 2.78 Å beneath it as cut"}, "method": {"name": "r²SCAN on a slab", "program": "dft", "known_error": "In our r²SCAN tests, work functions were 0.2 eV too low on average and up to 0.7 (37 faces of 16 crystals), and five elements' mean surface energies within 21% of measurement; compounds' are untested."}, "notes": ["The surface stress is rough: in our test on one face of a metal, it went from 0.8 to 1.9 N/m with the mesh and the thickness.", "The cut breaks 13.0 Sn–P (2.78 Å) bonds per nm², for the two new faces together.", "The slab is bare and stoichiometric. A learned potential (PET-OMat) chose its cut and starting positions, from which r²SCAN relaxed it. A reconstruction may have been missed, and no other thickness was tried.", "The values leave out spin–orbit coupling.", "The remaining notes are on the crystal's structure and ground state.", "A real form can lie above another if it is made at high pressure or temperature. DFT can also misrank two forms, as r²SCAN puts rutile above anatase, and hcp Co above bcc."], "caution": "The crystal's structure or ground state is in some doubt; see the notes after the results.", "values": {"surface_energy_J_per_m2": 0.47, "work_function_eV": 4.35, "tensile_surface_stress_averaged_over_directions_N_per_m": 1.4, "outer_atoms_move_out_from_slab_middle_A": {"Sn": -0.07, "P": 0.08}}, "structure": {"cell": {"a": 5.552}, "sites": [["Sn", "4a", 0, 0, 0], ["P", "4b", 0.5, 0.5, 0.5]], "relaxed_in": "r²SCAN", "starting_structure": "a calculated one from the Materials Project", "slab": {"atoms": 12, "thickness_A": 16.7, "surface_cell": {"a": 3.93, "b": 3.93, "gamma": 90.0}}}, "ground_state": {"method": "r²SCAN", "program": "dft", "energy_above_hull_meV_per_atom": 56, "magnetic_order": "none"}, "notes_on_the_results": {"notes": ["The remaining notes are on the crystal's structure and ground state.", "The crystal lies 56 meV per atom above another structure of this formula, one from our own calculations in space group P-3."]}, "run_times": {"this_property": ["The learned potential PET-OMat, first guess at the structure, which DFT may not use (2 atoms): 10 s on 4 vCPUs (Intel Xeon).", "The learned potential PET-OMat, screening and relaxations of candidate slabs, 3 runs (at most 112 atoms): from 13 s (1 face) to 61 s (7 faces) on 16 vCPUs (AMD EPYC), summing to 93 s.", "r²SCAN relaxation in a fixed cell, 4 runs (cell with vacuum): from 11 s (10 atoms, 100 k-points, 6 steps) to 20 s (32 atoms, 35 k-points, 5 steps) on 16 vCPUs, summing to 59 s.", "r²SCAN single point, 6 runs: from 26 s (10 atoms, 196 k-points, cell with vacuum) to 69 s (2 atoms, 4,760 k-points) on 4 vCPUs (Intel Xeon), summing to 4.3 min.", "r²SCAN single point, 2 runs (cell with vacuum): 20 s (16 atoms, 140 k-points) and 80 s (32 atoms, 70 k-points) on 16 vCPUs (Intel Xeon).", "Together these used 85 vCPU-minutes.", "These runs were for 4 cuts of its faces together."]}}